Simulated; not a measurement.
{"formula": "RbTiO(AsO4)", "space_group": "Pna2_1", "property": "the electronic and static permittivities, Born charges and optical vibrations at Γ", "method": {"name": "the dielectric response, starting from the crystal as relaxed in B3LYP", "program": "our DFT code", "run_in": "B3LYP", "as_run": ["Our DFT code calculated the response to a field and the vibrations at Γ by perturbation theory in B3LYP, for the relaxed crystal. The force constants come from a coarser k-mesh than usual, and are corrected by the change that r²SCAN shows between the two."], "by_quantity": ["birefringence: B3LYP, of the electrons alone, at long wavelengths; in size", "refractive index: B3LYP, of the electrons alone, at long wavelengths"], "in_general": "Perturbation theory gives the electronic permittivity and, except in most magnets, the Born charges. Where it can't take the ground state's functional, another stands in. Harmonic vibrations give the ions' part. Against measurements, r²SCAN's electronic permittivity was typically 5% off (HSE06's 2%), at worst 31% high or 66% low, and the top frequency 3%. Across 120 crystals, r²SCAN's static permittivity was typically 4% off below 20, and 21% above. Our DFT code gives the electrons' response and force constants. A repeat uses VASP. Our own scripts take slopes where runs give only forces or Berry phases, impose symmetry and sum rules, find the modes, and apply Gonze and Lee's formulas."}, "notes": ["Our DFT code calculated the response to a field and the vibrations at Γ by perturbation theory in B3LYP, for the relaxed crystal. The force constants come from a coarser k-mesh than usual, and are corrected by the change that r²SCAN shows between the two."], "structure": {"cell": {"a": 13.423, "b": 6.756, "c": 10.876}, "sites": [["Rb", "4a", 0.1085, 0.1947, 0], ["Rb", "4a", 0.1178, 0.7833, 0.2495], ["Ti", "4a", 0.1286, 0.5046, 0.5747], ["Ti", "4a", 0.2486, 0.7685, 0.8249], ["As", "4a", -0.0001, 0.3321, 0.3174], ["As", "4a", 0.1798, 0.0059, 0.5648], ["O", "4a", 0.0133, 0.5359, 0.6852], ["O", "4a", 0.0143, 0.4917, 0.4332], ["O", "4a", 0.1011, 0.8163, 0.8397], ["O", "4a", 0.1037, 0.1925, 0.2943], ["O", "4a", 0.1092, 0.2061, 0.5966], ["O", "4a", 0.1108, 0.8047, 0.5292], ["O", "4a", 0.2182, 0.5595, 0.6843], ["O", "4a", 0.2183, 0.4476, 0.4363], ["O", "4a", 0.244, 0.5456, 0.9417], ["O", "4a", 0.2438, 0.4602, 0.1855]], "relaxed_in": "B3LYP", "starting_structure": "a measured one from the Crystallography Open Database"}, "values": {"electronic_permittivity": 3.27, "static_permittivity": 15.2, "refractive_index": 1.808, "birefringence": 0.068, "lowest_optical_vibration_at_Γ_in_cm⁻¹": 42, "highest_vibration_at_Γ_without_the_longitudinal_shift_in_cm⁻¹": 937, "highest_vibration_at_Γ_with_the_longitudinal_shift_in_cm⁻¹": 939}, "notes_on_the_results": {"notes": ["Electronic permittivity ε∞, with the ions held: 3.18 along a, 3.20 along b and 3.43 along c, with a mean of 3.27. Well below the gap and above the vibrations, the mean gives a refractive index of 1.808, and the birefringence is 0.068.", "Born charges in e, as means over directions, with their range over an element's sites: Rb +1.27 to +1.28, Ti +5.37 to +5.62, As +3.85 to +3.91, O −2.61 to −1.94.", "Static permittivity, with the ions free and the cell held: 13.0 along a, 13.5 along b and 19.0 along c, with a mean of 15.2. Of the 11.9 that the ions add to the mean, 1.14 comes from the vibration at 233 cm⁻¹ (kinetic energy 74% O, 14% As and 11% Ti). The lowest vibration that adds 0.1 or more is at 42 cm⁻¹ (43% Rb, 30% O, 14% Ti and 13% As), and adds 0.27. The polar vibrations' mean frequency, weighted by what each adds and taken over inverse squares, is 125 cm⁻¹.", "Optical vibrations at Γ, without the longitudinal shift, run from 42 to 937 cm⁻¹, and number 189. The lowest one's kinetic energy is 43% Rb, 30% O, 14% Ti and 13% As, and the highest one's 85% O. With the field that a long polar wave brings, the highest frequency in any direction is 939 cm⁻¹."]}, "run_times": {"this_calculation": ["Our DFT code, B3LYP DFPT Γ-point phonons with their ground state (64 atoms, 4 k-points): 4.5 h on 32 vCPUs (Intel Xeon).", "Our DFT code, r²SCAN DFPT Γ-point phonons with their ground state, 2 runs (64 atoms): 3.4 min (4 k-points) and 9.3 min (12 k-points) on 16 vCPUs (AMD EPYC).", "Our DFT code, B3LYP single point (64 atoms, 4 k-points): 2.9 min on 16 vCPUs (Intel Xeon).", "Our DFT code, B3LYP DFPT permittivity and Born charges with their ground state (64 atoms, 4 k-points): 16 min on 32 vCPUs (AMD EPYC).", "Together these used 156 vCPU-hours."]}}